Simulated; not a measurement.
{"material": "amorphous Ba₂In₂O₅ on 4H-SiC", "family": "amorphous insulators on GaN and silicon carbide", "design": {"channel": "4H-SiC", "host": "In", "guest": "Ba", "share": 0.5, "nitrogen": 0}, "what": "band alignment of amorphous Ba₂In₂O₅ on 4H-SiC(0001)", "method": "The line-up is the mean of 10 stacks in r²SCAN, and the insulator's edges are the median of 6 vibrating cells in dielectric-dependent PBE0. All were quenched with the learned potential PET-MAD. The channel's edges are HSE06's, with spin–orbit coupling. The code is our DFT code, but for the channel's lattice and spin–orbit shift and the permittivity, which are VASP's. The interfaces are abrupt, with no interlayer. A stack has a gap if r²SCAN gives it over 0.3 eV at its one k-point. The others are averaged in, and the barriers are unsound if they are the majority. The optical permittivity is from r²SCAN in VASP.", "check_against_measurements": {"summary": "Barriers for holes were compared with 18 photoemission values from three groups, mostly of simple oxides on GaN. A change of insulator within one group's values was 0.63 eV off, against 1.03 eV for predicting no change, but among the metal oxides alone it was hardly better than predicting no change. Barriers for electrons failed the same check (1.6 eV off, no better than no change), and oxynitrides, the interface's own dipole and the other properties are unchecked.", "properties": {"barrier for holes": {"bar": "missed, with an error in a change of 0.63 eV, where 0.5 was allowed and predicting no change gives 1.03", "least_change_taken_as_resolved": "0.65 eV"}}, "failed": {"barrier for electrons": "an error in a change of 1.63 eV, against a bar of 0.50 and 1.60 for predicting no change"}}, "caveats": ["The hybrid's gaps of these glasses can miss those of real films by about 2 eV either way. Silica's is 9.9 eV against a measured 8.9 (Afanas'ev and Stesmans, 2000), and MgO's barriers on GaN are 2.3 eV for holes and 0.1 for electrons, against a measured 1.2 and 2.8 (Supardan and colleagues, 2019)."], "caution": "Some of these results are doubtful; see the notes after them.", "percent_of_stacks_with_a_gap": 70.0, "channel_gap_ev": 3.137, "values": {"electron_barrier_ev": -1.21, "hole_barrier_ev": 1.865, "insulator_gap_ev": 3.793, "density_g_cm3": 5.607, "optical_permittivity": 3.683}, "standard_errors_of_sampling": {"electron_barrier_ev": 0.209, "hole_barrier_ev": 0.209, "insulator_gap_ev": 0.052, "density_g_cm3": 0.047, "optical_permittivity": 0.025}, "definitions": "The barrier for holes is the channel's valence edge less the insulator's, and that for electrons is the insulator's conduction edge less the channel's. By our own rule, the glass's valence edge passes over one filled level for every 20 anions, which in oxides usually puts it 0.2 to 0.7 eV under the highest, and with nitrogen can put it further. Its conduction edge passes over up to as many empty levels that are spread over fewer than ten atoms.", "notes_on_the_results": {"known_limit": "Against 12 measured cases on GaN and SiC, ten of this method's conduction edges were within about 0.8 eV, as often high as low. MgO's was about 3 eV too low, and that of an oxide of Al and Ti 1.5 eV too high. So a change in the barrier for electrons between insulators was no better than predicting none. "}, "run_times": ["r²SCAN and HSE06 on the channel's crystal in our DFT code (8 atoms): 8 s on 16 vCPUs (Intel Xeon).", "melt, quench and vibrations of the glass with PET-MAD, 6 runs (99 atoms): 1,519 to 2,910 s each on 4 vCPUs (AMD EPYC).", "r²SCAN relaxation of the glass in our DFT code, 6 runs (99 atoms): 321 to 1,071 s each on 16 vCPUs (AMD EPYC, Intel Xeon).", "levels of the glass in our DFT code, once with HSE06 and twice with dielectric-dependent PBE0, 6 runs (99 atoms): 305 to 490 s each on 16 vCPUs (AMD EPYC).", "melt and quench of the insulator on the channel with PET-MAD, 10 runs (279 atoms): 739 to 1,458 s each on 16 vCPUs (AMD EPYC, Intel Xeon).", "r²SCAN relaxation of the stack in our DFT code, 10 runs (375 atoms): 306 to 617 s each on 16 vCPUs (AMD EPYC, Intel Xeon)."]}